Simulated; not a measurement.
{"material": "amorphous SiO₂/largely crystalline HfO₂ with an oxide layer of 75% Sr and 25% Zr", "family": "dipole layers between amorphous silica and largely crystalline hafnia", "design": {"dopant": "Sr", "codopant": "Zr", "share": 25}, "added_cations_1e14_per_cm2": {"Sr": 5.44, "Zr": 1.81}, "method": "Learned potentials made this structure. NEP89 quenched the two films, and PET-MAD relaxed them, and then, with every mass set to 25 u, melted the middle of the stack at 5000 K, held it at 3200 K for 4.5 ps, cooled it to 1400 K in 9 ps and then to 100 K, and relaxed it. r²SCAN at 500 eV (PAW, Γ point, dipole correction) then relaxed it for up to 12 steps, towards 0.12 eV/Å. Atoms tagged 0 stayed where the potentials put them, and those tagged 2 moved as one body. The undoped stacks' and crystalline oxides' values were calculated beforehand in the DFT code, with the same PAW files. A threshold shift is the vacuum step of a blank, which is the same stack with a layer of HfO₂, less this stack's.", "check_against_measurements": "This method missed its check: for six elements, differences between mean shifts were 0.32 V off, where 0.25 was allowed and predicting no change gives 0.44. That supports a large change's direction, and not its size. The other quantities are unchecked. Measured with Sr alone, in other stacks: the most negative of five caps of unknown dose (Kirsch et al., Applied Physics Letters, 2008), whose shifts were 0.25 to 0.6 V in size (Sivasubramani et al., VLSI Symposium 2007). No measured shift was compared for Zr.", "limits": "There is no silicon channel, gate metal or fixed charge, and the layer was put at the interface by hand. The potentials have no explicit long-range electrostatics. PET-MAD's energies favour large dipoles more than r²SCAN's do, so it probably exaggerates differences between layers. The slab's free faces can set its gap. The melt's height is fixed by an assumed volume for each oxide, which the added thickness mostly repeats.", "note": "This is one small glass. Its step scatters from glass to glass by 0.6 to 1.2 V, depending on the layer, so only the mean of many is a prediction. A state's shares are as the DFT code divides it among the atoms, and another division would give other shares.", "zero_of_the_shifts": "The blank only adds HfO₂ to HfO₂, which should shift nothing, yet its vacuum step lies 0.26 ± 0.05 V from that of the stack with no layer, for an unknown cause. So the zero of these shifts is unsure by about that much, and those from the blank were mostly more negative than the measured ones.", "threshold_shift_of_all_cells_V": {"mean": -1.057, "standard_error": 0.075, "cells": 128, "mean_from_the_stack_with_no_layer": -0.793}, "r2SCAN": {"vacuum_step_hafnia_less_silica_eV": -1.019, "slab_gap_eV": 3.725, "highest_filled_state_shares": {"O": 0.95, "Si": 0.04, "Hf": 0.0, "Sr": 0.01, "Zr": 0.0}, "lowest_empty_state_shares": {"O": 0.51, "Si": 0.01, "Hf": 0.16, "Sr": 0.31, "Zr": 0.01}, "threshold_shift_V": 0.245, "largest_force_left_eV_per_angstrom": 0.104, "dopants": {"Sr": {"effective_coordination_number": 5.16, "oxygen_bond_angstrom": 2.519, "share_of_its_oxygens_on_Si": 0.64, "share_of_its_oxygens_on_Hf": 0.32}, "Zr": {"effective_coordination_number": 5.13, "oxygen_bond_angstrom": 2.045, "share_of_its_oxygens_on_Si": 0.27, "share_of_its_oxygens_on_Hf": 0.64}}, "Si_O_Si_bridges": 43, "oxygens_on_one_Si": 10, "O_O_bonds": 0}, "structure_from_the_learned_potentials": {"cell_angstrom": [10.5, 10.5, 29.0], "elements": "O O O O O O Si O O O O Si O Si O O O O O O Si Si O O O Si O O Si Si O O Si O O O Si Si O O O Si O Si O Si O O O O O Si Si Si O O Si Si O Si O Si O Si O O O Si O O O Si O O O Hf O O O Hf Hf Hf O O O Hf Hf O O O O O O O O O O O Hf O O Hf O Hf O Hf O O Hf Hf O O Hf O O Hf Hf Hf O O O O O Hf Hf Hf O O O O O O Hf O O O Hf Hf O O Hf Hf O O O O O Sr Sr O O O Sr O O O Sr Zr O Sr Zr Sr", "tags": "100011010110110101000100011010111101001101001011100110001101101100100010121122221211212212122221111112212112212121122112222121111212211211122212111111111111111111", "positions_angstrom": [[10.477, 5.422, 12.701], [0.661, 9.747, 8.104], [6.392, 0.08, 5.84], [7.056, 6.276, 7.729], [9.261, 0.877, 11.61], [6.677, 4.423, 9.71], [3.548, 4.322, 8.351], [0.836, 1.3, 9.985], [1.014, 5.761, 5.482], [1.444, 9.551, 10.651], [4.209, 8.749, 12.67], [2.032, 4.522, 5.78], [4.665, 6.299, 11.818], [6.607, 9.181, 9.869], [0.21, 8.219, 5.986], [8.598, 1.957, 9.319], [8.786, 9.761, 6.829], [3.699, 5.268, 9.635], [6.623, 9.384, 8.254], [3.448, 2.837, 8.999], [7.683, 5.137, 8.66], [4.22, 7.825, 11.358], [4.848, 4.446, 7.382], [6.923, 8.059, 5.904], [3.56, 4.6, 5.129], [10.343, 6.121, 9.448], [4.972, 3.818, 11.585], [0.083, 6.417, 7.893], [1.482, 10.457, 9.343], [8.781, 2.547, 7.854], [7.722, 8.288, 10.468], [2.475, 4.598, 11.96], [0.456, 7.903, 14.379], [2.698, 7.438, 10.93], [0.452, 0.403, 5.726], [0.208, 3.057, 11.776], [10.4, 6.648, 6.283], [6.131, 1.59, 6.407], [0.742, 4.949, 10.082], [4.039, 7.654, 15.029], [1.228, 3.154, 5.332], [0.829, 4.537, 11.688], [7.602, 1.926, 6.966], [0.953, 1.858, 6.293], [0.085, 7.41, 10.4], [5.069, 4.354, 5.775], [8.781, 5.778, 9.684], [5.097, 8.586, 10.243], [7.246, 2.545, 11.475], [2.431, 1.623, 6.902], [10.278, 2.245, 7.347], [0.373, 1.454, 11.59], [8.023, 1.341, 10.667], [3.51, 1.493, 8.094], [5.62, 2.829, 5.455], [5.017, 1.381, 7.56], [4.988, 8.657, 14.133], [6.595, 4.053, 11.314], [8.871, 6.285, 5.796], [3.864, 4.971, 11.225], [1.273, 0.9, 12.754], [7.275, 6.494, 6.138], [7.207, 5.019, 12.408], [1.269, 8.101, 11.255], [2.263, 4.556, 7.392], [8.531, 4.134, 7.722], [6.834, 0.232, 10.539], [10.399, 9.663, 6.659], [6.222, 5.468, 5.383], [3.064, 0.186, 8.904], [0.833, 8.108, 12.795], [7.186, 9.444, 6.719], [7.488, 9.215, 20.087], [4.035, 10.242, 23.859], [1.442, 8.934, 17.982], [9.224, 8.034, 19.744], [9.272, 2.595, 21.858], [7.531, 7.802, 23.814], [7.537, 10.244, 23.862], [5.782, 3.843, 23.442], [5.837, 2.852, 19.784], [7.534, 1.184, 22.336], [1.15, 6.67, 15.234], [7.506, 1.459, 20.244], [4.033, 2.549, 23.809], [0.405, 0.069, 18.665], [4.037, 6.429, 22.336], [9.284, 0.065, 22.048], [2.194, 4.145, 18.201], [4.032, 4.992, 23.867], [0.588, 6.677, 20.164], [2.278, 2.589, 21.856], [0.538, 4.989, 23.871], [9.279, 7.843, 21.856], [5.786, 0.066, 22.044], [6.159, 3.023, 14.751], [7.634, 3.963, 19.882], [1.159, 9.15, 15.168], [2.322, 2.708, 19.699], [7.565, 6.689, 20.105], [4.067, 3.958, 19.861], [5.787, 9.094, 23.434], [5.78, 2.592, 21.853], [0.579, 5.32, 18.638], [7.532, 4.994, 23.871], [7.564, 0.169, 18.695], [6.01, 9.53, 18.025], [0.528, 2.547, 23.812], [9.281, 3.844, 23.446], [4.086, 5.365, 18.37], [5.786, 5.313, 22.052], [4.137, 1.459, 20.067], [7.534, 6.432, 22.341], [3.997, 6.73, 20.149], [5.779, 6.731, 18.195], [2.288, 9.091, 23.434], [0.538, 6.426, 22.339], [5.701, 8.104, 19.659], [0.54, 3.957, 20.088], [2.294, 7.838, 21.849], [7.527, 2.55, 23.814], [4.041, 7.8, 23.807], [9.286, 5.317, 22.059], [2.231, 8.073, 19.709], [4.034, 1.18, 22.334], [9.324, 2.846, 19.725], [0.43, 9.256, 20.179], [9.106, 9.407, 18.117], [0.496, 1.459, 20.227], [0.543, 7.797, 23.806], [6.01, 1.606, 18.078], [2.286, 5.311, 22.049], [9.285, 9.095, 23.439], [2.165, 1.105, 18.381], [7.588, 5.627, 16.288], [0.536, 10.238, 23.865], [7.648, 5.424, 18.317], [4.165, 0.322, 18.046], [5.913, 4.163, 18.171], [2.282, 0.063, 22.045], [0.533, 1.179, 22.339], [2.284, 3.842, 23.442], [3.903, 9.224, 19.503], [5.787, 7.841, 21.849], [9.271, 1.391, 18.283], [9.375, 6.711, 18.195], [6.433, 7.926, 14.056], [9.654, 5.148, 14.994], [2.653, 0.511, 14.642], [9.37, 7.655, 14.5], [2.412, 6.671, 18.06], [4.263, 4.801, 16.388], [5.604, 5.564, 14.328], [9.471, 4.197, 18.045], [3.504, 9.636, 16.652], [5.087, 10.22, 14.497], [8.532, 7.046, 12.163], [5.284, 3.065, 16.466], [3.888, 1.73, 16.499], [7.668, 8.045, 16.209], [2.458, 7.987, 16.355], [6.486, 1.175, 13.379]]}, "structure_after_r2SCAN": {"cell_angstrom": [10.5, 10.5, 29.0], "elements": "O O O O O O Si O O O O Si O Si O O O O O O Si Si O O O Si O O Si Si O O Si O O O Si Si O O O Si O Si O Si O O O O O Si Si Si O O Si Si O Si O Si O Si O O O Si O O O Si O O O Hf O O O Hf Hf Hf O O O Hf Hf O O O O O O O O O O O Hf O O Hf O Hf O Hf O O Hf Hf O O Hf O O Hf Hf Hf O O O O O Hf Hf Hf O O O O O O Hf O O O Hf Hf O O Hf Hf O O O O O Sr Sr O O O Sr O O O Sr Zr O Sr Zr Sr", "tags": "100011010110110101000100011010111101001101001011100110001101101100100010121122221211212212122221111112212112212121122112222121111212211211122212111111111111111111", "positions_angstrom": [[10.525, 5.417, 12.635], [0.661, 9.747, 8.104], [6.392, 0.08, 5.84], [7.056, 6.276, 7.729], [9.269, 0.875, 11.634], [6.676, 4.364, 9.666], [3.548, 4.322, 8.351], [0.847, 1.305, 9.989], [1.014, 5.761, 5.482], [1.399, 9.551, 10.63], [4.323, 8.752, 12.707], [2.032, 4.522, 5.78], [4.668, 6.278, 11.846], [6.723, 9.136, 9.855], [0.21, 8.219, 5.986], [8.637, 1.956, 9.323], [8.786, 9.761, 6.829], [3.715, 5.282, 9.624], [6.623, 9.384, 8.254], [3.448, 2.837, 8.999], [7.683, 5.137, 8.66], [4.307, 7.821, 11.381], [4.848, 4.446, 7.382], [6.923, 8.059, 5.904], [3.56, 4.6, 5.129], [10.355, 6.065, 9.433], [4.988, 3.809, 11.567], [0.083, 6.417, 7.893], [1.482, 10.461, 9.332], [8.781, 2.547, 7.854], [7.911, 8.288, 10.376], [2.493, 4.568, 11.916], [0.633, 7.868, 14.322], [2.804, 7.52, 10.864], [0.452, 0.403, 5.726], [0.242, 3.022, 11.823], [10.4, 6.648, 6.283], [6.131, 1.59, 6.407], [0.735, 4.855, 10.029], [4.426, 7.518, 14.986], [1.228, 3.154, 5.332], [0.853, 4.497, 11.643], [7.602, 1.926, 6.966], [0.953, 1.858, 6.293], [0.177, 7.333, 10.374], [5.069, 4.354, 5.775], [8.789, 5.755, 9.687], [5.252, 8.51, 10.286], [7.218, 2.463, 11.471], [2.431, 1.623, 6.902], [10.278, 2.245, 7.347], [0.399, 1.426, 11.596], [8.04, 1.316, 10.64], [3.51, 1.493, 8.094], [5.62, 2.829, 5.455], [5.017, 1.381, 7.56], [5.315, 8.528, 14.034], [6.608, 3.979, 11.267], [8.871, 6.285, 5.796], [3.888, 4.962, 11.21], [1.282, 0.841, 12.756], [7.275, 6.494, 6.138], [7.288, 4.964, 12.291], [1.338, 8.079, 11.195], [2.263, 4.556, 7.392], [8.531, 4.134, 7.722], [6.906, 0.172, 10.525], [10.399, 9.663, 6.659], [6.222, 5.468, 5.383], [3.064, 0.186, 8.904], [0.953, 8.057, 12.735], [7.186, 9.444, 6.719], [7.777, 9.064, 19.888], [4.324, 10.088, 23.652], [1.749, 8.782, 17.805], [9.522, 7.882, 19.539], [9.56, 2.442, 21.651], [7.82, 7.648, 23.607], [7.826, 10.091, 23.655], [6.072, 3.689, 23.235], [6.12, 2.688, 19.59], [7.823, 1.031, 22.13], [1.358, 6.611, 15.114], [7.8, 1.302, 20.037], [4.322, 2.395, 23.602], [0.696, -0.085, 18.461], [4.326, 6.275, 22.129], [9.573, -0.089, 21.841], [2.488, 3.989, 18.014], [4.321, 4.838, 23.66], [0.879, 6.525, 19.958], [2.566, 2.435, 21.649], [0.827, 4.835, 23.664], [9.568, 7.689, 21.649], [6.075, -0.088, 21.837], [6.582, 2.87, 14.646], [7.932, 3.803, 19.689], [1.436, 9.091, 15.046], [2.609, 2.55, 19.498], [7.849, 6.538, 19.903], [4.348, 3.796, 19.673], [6.076, 8.94, 23.227], [6.069, 2.439, 21.646], [0.867, 5.163, 18.441], [7.822, 4.84, 23.664], [7.854, 0.007, 18.504], [6.293, 9.38, 17.825], [0.817, 2.393, 23.605], [9.57, 3.69, 23.239], [4.367, 5.198, 18.182], [6.075, 5.16, 21.845], [4.43, 1.302, 19.855], [7.823, 6.278, 22.134], [4.287, 6.578, 19.952], [6.063, 6.597, 18.001], [2.577, 8.937, 23.227], [0.827, 6.272, 22.132], [5.978, 7.957, 19.464], [0.82, 3.806, 19.883], [2.582, 7.684, 21.642], [7.816, 2.397, 23.607], [4.33, 7.646, 23.6], [9.575, 5.163, 21.852], [2.526, 7.916, 19.516], [4.323, 1.026, 22.127], [9.615, 2.688, 19.51], [0.716, 9.11, 19.981], [9.397, 9.246, 17.926], [0.779, 1.305, 20.013], [0.832, 7.643, 23.599], [6.31, 1.456, 17.871], [2.575, 5.157, 21.842], [9.574, 8.942, 23.232], [2.454, 0.959, 18.178], [7.803, 5.486, 16.134], [0.825, 10.084, 23.658], [7.927, 5.27, 18.154], [4.447, 0.179, 17.809], [6.192, 4.026, 18.012], [2.571, -0.091, 21.838], [0.822, 1.025, 22.132], [2.573, 3.689, 23.235], [4.186, 9.067, 19.278], [6.076, 7.688, 21.642], [9.556, 1.238, 18.06], [9.665, 6.544, 18.004], [6.686, 7.708, 13.772], [9.862, 5.063, 14.947], [3.023, 0.367, 14.351], [9.551, 7.663, 14.496], [2.71, 6.519, 17.861], [4.541, 4.618, 16.211], [5.793, 5.41, 14.194], [9.759, 4.04, 17.83], [3.743, 9.553, 16.407], [5.652, 10.041, 14.465], [8.594, 7.01, 12.141], [5.612, 2.91, 16.299], [4.197, 1.597, 16.274], [7.733, 7.903, 16.075], [2.73, 7.865, 16.186], [7.232, 0.959, 13.514]]}, "run_times": ["melt and quench of 2 cells with the learned potential PET-MAD, 64 runs (162 atoms): 3,407 to 6,170 s each on 4 vCPUs (AMD EPYC).", "r²SCAN relaxation, 128 runs (162 atoms): 111 to 1,262 s each on 16 vCPUs (AMD EPYC, Intel Xeon).", "HSE06 single point, 4 runs (162 atoms): 439 to 702 s each on 16 vCPUs (AMD EPYC)."]}